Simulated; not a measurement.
{"formula": "Ba2YCu4O8", "space_group": "Cmmm", "property": "the elastic constants, and the bulk, shear and Young's moduli", "method": {"name": "small strains, starting from the crystal as relaxed in LDA", "program": "our DFT code", "run_in": "LDA", "as_run": ["Our DFT code strained the relaxed crystal, in LDA."], "by_quantity": ["bulk modulus: LDA, Hill's mean"], "in_general": "The cell is strained slightly along each independent direction, its atoms are relaxed, and the elastic constants are read from the stresses, in the ground state's own method and magnetic order. The moduli are Hill's means for a dense polycrystal at 0 K. They say how a perfect crystal gives at first, and nothing of when it yields or breaks. Our DFT code, VASP or ABINIT gives the forces and stresses, and our own scripts fit the constants to them. Outside our DFT code they also relax the atoms, and they correct VASP's stress for its cutoff."}, "notes": ["Our DFT code strained the relaxed crystal, in LDA."], "caution": "Some of these results are doubtful; see the notes after them.", "values": {"bulk_modulus_in_GPa": 138, "shear_modulus_in_GPa": 54, "Young's_modulus_in_GPa": 142}, "structure": {"cell": {"a": 3.794, "b": 26.434, "c": 3.793}, "sites": [["Ba", "4i", 0, 0.1355, 0], ["Y", "2a", 0, 0, 0], ["Cu", "4j", 0, 0.2878, 0.5], ["Cu", "4j", 0, 0.4375, 0.5], ["O", "4i", 0, 0.4466, 0], ["O", "4j", 0, 0.0528, 0.5], ["O", "4j", 0, 0.2177, 0.5], ["O", "4j", 0, 0.356, 0.5]], "relaxed_in": "LDA", "starting_structure": "a measured one from the Crystallography Open Database"}, "notes_on_the_results": {"notes": ["Elastic constants in GPa (atoms relaxed under strains of about 2%, x along a and y in the plane of a and b): C₁₁ = 307, C₁₂ = 97.4, C₁₃ = 129, C₂₂ = 186, C₂₃ = 70.0, C₃₃ = 210, C₄₄ = 21.0, C₅₅ = 83.2, C₆₆ = 61.7.", "A polycrystal, by Hill's mean: bulk modulus 138 GPa, shear modulus 53.6 GPa, Young's modulus 142 GPa, Poisson's ratio 0.33.", "A strain moves atoms by up to 0.10 Å, so a constant may depend on the strain's size."]}, "run_times": {"this_calculation": ["Our DFT code, LDA relaxation in a fixed cell for the elastic constants, 15 runs (15 atoms, 15×15×15 k-mesh): from 2.7 min to 12 min (both of those: 6 steps) on 16 vCPUs, summing to 1.9 h.", "Our DFT code, LDA single point for the elastic constants (15 atoms, 15×15×15 k-mesh): 29 s on 16 vCPUs (AMD EPYC).", "Together these used 31 vCPU-hours."]}}